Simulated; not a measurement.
{"material": "amorphous Sc₀.₈B₀.₂O₁.₅ on 4H-SiC", "family": "amorphous insulators on GaN and silicon carbide", "design": {"channel": "4H-SiC", "host": "Sc", "guest": "B", "share": 0.2, "nitrogen": 0}, "what": "one periodic stack of amorphous Sc₀.₈B₀.₂O₁.₅ and 4H-SiC(0001), with two interfaces", "formula": "Sc32B8C120H24O72Si120", "method": "Quenched from the melt with the learned potential PET-MAD, and partly relaxed in r²SCAN with the channel's inner planes held. The barriers use this stack's line-up, HSE06 edges for the channel, and dielectric-dependent PBE0 edges for the vibrating glass. The channel is two mirrored halves, whose backs are capped with hydrogen and face each other across a gap.", "check_against_measurements": {"summary": "Barriers for holes were compared with 18 photoemission values from three groups, mostly of simple oxides on GaN. A change of insulator within one group's values was 0.63 eV off, against 1.03 eV for predicting no change, but among the metal oxides alone it was hardly better than predicting no change. Barriers for electrons failed the same check (1.6 eV off, no better than no change), and oxynitrides, the interface's own dipole and the other properties are unchecked.", "properties": {"barrier for holes": {"bar": "missed, with an error in a change of 0.63 eV, where 0.5 was allowed and predicting no change gives 1.03", "least_change_taken_as_resolved": "0.65 eV"}}, "failed": {"barrier for electrons": "an error in a change of 1.63 eV, against a bar of 0.50 and 1.60 for predicting no change"}}, "known_limit": "Against 12 measured cases on GaN and SiC, ten of this method's conduction edges were within about 0.8 eV, as often high as low. MgO's was about 3 eV too low, and that of an oxide of Al and Ti 1.5 eV too high. So a change in the barrier for electrons between insulators was no better than predicting none.", "caveats": ["By our own rule, a cell is partly crystallised if its cations' strongest Bragg peak is over half a perfect crystal's. Glassy ones have 0.15 to 0.4 of it, and some lie between.", "The hybrid's gaps of these glasses can miss those of real films by about 2 eV either way. Silica's is 9.9 eV against a measured 8.9 (Afanas'ev and Stesmans, 2000), and MgO's barriers on GaN are 2.3 eV for holes and 0.1 for electrons, against a measured 1.2 and 2.8 (Supardan and colleagues, 2019)."], "quench_ps": 13.8, "partly_crystallised": false, "strongest_bragg_peak_of_the_cations": 0.334, "barriers_ev": {"electrons": 1.714, "holes": 1.577}, "r2scan_gap_at_one_k_point_ev": 2.264, "largest_force_left_ev_angstrom": 0.081, "structure_from_learned_potential": {"lattice_angstrom": [[9.228, 5.328, 0.0], [-9.228, 5.328, 0.0], [0.0, 0.0, 43.329]], "sites_fractional": [["Si", 0.9966, 0.4987, 0.6326], ["Si", 0.1695, 0.8417, 0.63], ["Si", 0.9954, 0.0034, 0.632], ["Si", 0.1677, 0.3366, 0.6329], ["Si", 0.3339, 0.669, 0.6323], ["Si", 0.3344, 0.166, 0.63], ["Si", 0.4991, 0.5001, 0.6332], ["Si", 0.6617, 0.8324, 0.633], ["Si", 0.5008, 0.0012, 0.6323], ["Si", 0.6668, 0.3345, 0.6335], ["Si", 0.8336, 0.6719, 0.6347], ["Si", 0.8359, 0.1668, 0.6308], ["C", 0.1651, 0.6694, 0.6189], ["C", 0.3359, 0.0022, 0.6161], ["C", 0.1656, 0.1674, 0.6183], ["C", 0.334, 0.5021, 0.6181], ["C", 0.4987, 0.8341, 0.6174], ["C", 0.4996, 0.3343, 0.6181], ["C", 0.6659, 0.6671, 0.6188], ["C", 0.8296, 0.9982, 0.6174], ["C", 0.6689, 0.1686, 0.6185], ["C", 0.8325, 0.5038, 0.619], ["C", 0.9993, 0.8375, 0.6186], ["C", 0.0007, 0.3349, 0.6174], ["Si", 0.1664, 0.667, 0.5745], ["Si", 0.334, 0.0002, 0.5733], ["Si", 0.1662, 0.1668, 0.5744], ["Si", 0.3337, 0.5005, 0.5746], ["Si", 0.4999, 0.8332, 0.5743], ["Si", 0.5002, 0.3339, 0.5744], ["Si", 0.6664, 0.6665, 0.5749], ["Si", 0.8323, 0.9992, 0.574], ["Si", 0.6671, 0.1671, 0.5746], ["Si", 0.8329, 0.5008, 0.575], ["Si", 0.9992, 0.8339, 0.5744], ["Si", 0.0001, 0.3338, 0.5742], ["C", 0.1667, 0.5, 0.56], ["C", 0.3333, 0.8333, 0.56], ["C", 0.1667, 1.0, 0.56], ["C", 0.3333, 0.3333, 0.56], ["C", 0.5, 0.6667, 0.56], ["C", 0.5, 0.1667, 0.56], ["C", 0.6667, 0.5, 0.56], ["C", 0.8333, 0.8333, 0.56], ["C", 0.6667, 1.0, 0.56], ["C", 0.8333, 0.3333, 0.56], ["C", 0.0, 0.6667, 0.56], ["C", 0.0, 0.1667, 0.56], ["Si", 0.1667, 0.5, 0.5163], ["Si", 0.3333, 0.8333, 0.5163], ["Si", 0.1667, 1.0, 0.5163], ["Si", 0.3333, 0.3333, 0.5163], ["Si", 0.5, 0.6667, 0.5163], ["Si", 0.5, 0.1667, 0.5163], ["Si", 0.6667, 0.5, 0.5163], ["Si", 0.8333, 0.8333, 0.5163], ["Si", 0.6667, 1.0, 0.5163], ["Si", 0.8333, 0.3333, 0.5163], ["Si", 0.0, 0.6667, 0.5163], ["Si", 0.0, 0.1667, 0.5163], ["C", 0.1667, 0.6667, 0.5017], ["C", 0.3333, 0.0, 0.5017], ["C", 0.1667, 0.1667, 0.5017], ["C", 0.3333, 0.5, 0.5017], ["C", 0.5, 0.8333, 0.5017], ["C", 0.5, 0.3333, 0.5017], ["C", 0.6667, 0.6667, 0.5017], ["C", 0.8333, 0.0, 0.5017], ["C", 0.6667, 0.1667, 0.5017], ["C", 0.8333, 0.5, 0.5017], ["C", 0.0, 0.8333, 0.5017], ["C", 0.0, 0.3333, 0.5017], ["Si", 0.1667, 0.6667, 0.4581], ["Si", 0.3333, 0.0, 0.4581], ["Si", 0.1667, 0.1667, 0.4581], ["Si", 0.3333, 0.5, 0.4581], ["Si", 0.5, 0.8333, 0.4581], ["Si", 0.5, 0.3333, 0.4581], ["Si", 0.6667, 0.6667, 0.4581], ["Si", 0.8333, 0.0, 0.4581], ["Si", 0.6667, 0.1667, 0.4581], ["Si", 0.8333, 0.5, 0.4581], ["Si", 0.0, 0.8333, 0.4581], ["Si", 0.0, 0.3333, 0.4581], ["C", 1.0, 0.5, 0.4437], ["C", 0.1667, 0.8333, 0.4437], ["C", 0.0, 0.0, 0.4437], ["C", 0.1667, 0.3333, 0.4437], ["C", 0.3333, 0.6667, 0.4437], ["C", 0.3333, 0.1667, 0.4437], ["C", 0.5, 0.5, 0.4437], ["C", 0.6667, 0.8333, 0.4437], ["C", 0.5, 1.0, 0.4437], ["C", 0.6667, 0.3333, 0.4437], ["C", 0.8333, 0.6667, 0.4437], ["C", 0.8333, 0.1667, 0.4437], ["Si", 1.0, 0.5, 0.4], ["Si", 0.1667, 0.8333, 0.4], ["Si", 0.0, 0.0, 0.4], ["Si", 0.1667, 0.3333, 0.4], ["Si", 0.3333, 0.6667, 0.4], ["Si", 0.3333, 0.1667, 0.4], ["Si", 0.5, 0.5, 0.4], ["Si", 0.6667, 0.8333, 0.4], ["Si", 0.5, 1.0, 0.4], ["Si", 0.6667, 0.3333, 0.4], ["Si", 0.8333, 0.6667, 0.4], ["Si", 0.8333, 0.1667, 0.4], ["C", 0.1667, 0.6667, 0.3855], ["C", 0.3333, 0.0, 0.3855], ["C", 0.1667, 0.1667, 0.3855], ["C", 0.3333, 0.5, 0.3855], ["C", 0.5, 0.8333, 0.3855], ["C", 0.5, 0.3333, 0.3855], ["C", 0.6667, 0.6667, 0.3855], ["C", 0.8333, 0.0, 0.3855], ["C", 0.6667, 0.1667, 0.3855], ["C", 0.8333, 0.5, 0.3855], ["C", 0.0, 0.8333, 0.3855], ["C", 0.0, 0.3333, 0.3855], ["H", 0.1667, 0.6667, 0.3608], ["H", 0.3333, 0.0, 0.3608], ["H", 0.1667, 0.1667, 0.3608], ["H", 0.3333, 0.5, 0.3608], ["H", 0.5, 0.8333, 0.3608], ["H", 0.5, 0.3333, 0.3608], ["H", 0.6667, 0.6667, 0.3608], ["H", 0.8333, 0.0, 0.3608], ["H", 0.6667, 0.1667, 0.3608], ["H", 0.8333, 0.5, 0.3608], ["H", 0.0, 0.8333, 0.3608], ["H", 0.0, 0.3333, 0.3608], ["Si", 0.0035, 0.5038, 0.9985], ["Si", 0.1614, 0.8321, 0.9974], ["Si", 0.9989, 0.0022, 0.9986], ["Si", 0.1677, 0.3341, 0.9988], ["Si", 0.3301, 0.6662, 0.9991], ["Si", 0.3381, 0.1753, 0.9968], ["Si", 0.5037, 0.5095, 0.9996], ["Si", 0.6701, 0.8389, 0.9997], ["Si", 0.4984, 0.9996, 0.0082], ["Si", 0.6718, 0.3361, 0.0024], ["Si", 0.8325, 0.6671, 0.9996], ["Si", 0.8343, 0.1706, 0.0008], ["C", 0.1674, 0.67, 0.0141], ["C", 0.3321, 0.0036, 0.0119], ["C", 0.1702, 0.1686, 0.0131], ["C", 0.3332, 0.5013, 0.014], ["C", 0.4985, 0.8328, 0.0146], ["C", 0.5036, 0.3387, 0.0132], ["C", 0.6689, 0.6718, 0.0149], ["C", 0.8345, 0.0049, 0.0145], ["C", 0.6661, 0.1669, 0.0158], ["C", 0.8366, 0.5018, 0.0149], ["C", 0.9989, 0.8354, 0.0138], ["C", 0.0019, 0.336, 0.0139], ["Si", 0.1661, 0.6668, 0.0576], ["Si", 0.3318, 0.0006, 0.0581], ["Si", 0.1676, 0.1673, 0.0573], ["Si", 0.3328, 0.4999, 0.0577], ["Si", 0.4995, 0.8322, 0.0589], ["Si", 0.5001, 0.3347, 0.0577], ["Si", 0.6675, 0.6677, 0.0581], ["Si", 0.8342, 0.0007, 0.058], ["Si", 0.6672, 0.167, 0.0596], ["Si", 0.8345, 0.501, 0.0582], ["Si", 0.9994, 0.8333, 0.0574], ["Si", 0.001, 0.3341, 0.0578], ["C", 0.1667, 0.5, 0.0725], ["C", 0.3333, 0.8333, 0.0725], ["C", 0.1667, 1.0, 0.0725], ["C", 0.3333, 0.3333, 0.0725], ["C", 0.5, 0.6667, 0.0725], ["C", 0.5, 0.1667, 0.0725], ["C", 0.6667, 0.5, 0.0725], ["C", 0.8333, 0.8333, 0.0725], ["C", 0.6667, 1.0, 0.0725], ["C", 0.8333, 0.3333, 0.0725], ["C", 0.0, 0.6667, 0.0725], ["C", 0.0, 0.1667, 0.0725], ["Si", 0.1667, 0.5, 0.1162], ["Si", 0.3333, 0.8333, 0.1162], ["Si", 0.1667, 1.0, 0.1162], ["Si", 0.3333, 0.3333, 0.1162], ["Si", 0.5, 0.6667, 0.1162], ["Si", 0.5, 0.1667, 0.1162], ["Si", 0.6667, 0.5, 0.1162], ["Si", 0.8333, 0.8333, 0.1162], ["Si", 0.6667, 1.0, 0.1162], ["Si", 0.8333, 0.3333, 0.1162], ["Si", 0.0, 0.6667, 0.1162], ["Si", 0.0, 0.1667, 0.1162], ["C", 0.1667, 0.6667, 0.1308], ["C", 0.3333, 0.0, 0.1308], ["C", 0.1667, 0.1667, 0.1308], ["C", 0.3333, 0.5, 0.1308], ["C", 0.5, 0.8333, 0.1308], ["C", 0.5, 0.3333, 0.1308], ["C", 0.6667, 0.6667, 0.1308], ["C", 0.8333, 0.0, 0.1308], ["C", 0.6667, 0.1667, 0.1308], ["C", 0.8333, 0.5, 0.1308], ["C", 0.0, 0.8333, 0.1308], ["C", 0.0, 0.3333, 0.1308], ["Si", 0.1667, 0.6667, 0.1743], ["Si", 0.3333, 0.0, 0.1743], ["Si", 0.1667, 0.1667, 0.1743], ["Si", 0.3333, 0.5, 0.1743], ["Si", 0.5, 0.8333, 0.1743], ["Si", 0.5, 0.3333, 0.1743], ["Si", 0.6667, 0.6667, 0.1743], ["Si", 0.8333, 0.0, 0.1743], ["Si", 0.6667, 0.1667, 0.1743], ["Si", 0.8333, 0.5, 0.1743], ["Si", 0.0, 0.8333, 0.1743], ["Si", 0.0, 0.3333, 0.1743], ["C", 1.0, 0.5, 0.1887], ["C", 0.1667, 0.8333, 0.1887], ["C", 0.0, 0.0, 0.1887], ["C", 0.1667, 0.3333, 0.1887], ["C", 0.3333, 0.6667, 0.1887], ["C", 0.3333, 0.1667, 0.1887], ["C", 0.5, 0.5, 0.1887], ["C", 0.6667, 0.8333, 0.1887], ["C", 0.5, 1.0, 0.1887], ["C", 0.6667, 0.3333, 0.1887], ["C", 0.8333, 0.6667, 0.1887], ["C", 0.8333, 0.1667, 0.1887], ["Si", 1.0, 0.5, 0.2324], ["Si", 0.1667, 0.8333, 0.2324], ["Si", 0.0, 0.0, 0.2324], ["Si", 0.1667, 0.3333, 0.2324], ["Si", 0.3333, 0.6667, 0.2324], ["Si", 0.3333, 0.1667, 0.2324], ["Si", 0.5, 0.5, 0.2324], ["Si", 0.6667, 0.8333, 0.2324], ["Si", 0.5, 1.0, 0.2324], ["Si", 0.6667, 0.3333, 0.2324], ["Si", 0.8333, 0.6667, 0.2324], ["Si", 0.8333, 0.1667, 0.2324], ["C", 0.1667, 0.6667, 0.247], ["C", 0.3333, 0.0, 0.247], ["C", 0.1667, 0.1667, 0.247], ["C", 0.3333, 0.5, 0.247], ["C", 0.5, 0.8333, 0.247], ["C", 0.5, 0.3333, 0.247], ["C", 0.6667, 0.6667, 0.247], ["C", 0.8333, 0.0, 0.247], ["C", 0.6667, 0.1667, 0.247], ["C", 0.8333, 0.5, 0.247], ["C", 0.0, 0.8333, 0.247], ["C", 0.0, 0.3333, 0.247], ["H", 0.1667, 0.6667, 0.2717], ["H", 0.3333, 0.0, 0.2717], ["H", 0.1667, 0.1667, 0.2717], ["H", 0.3333, 0.5, 0.2717], ["H", 0.5, 0.8333, 0.2717], ["H", 0.5, 0.3333, 0.2717], ["H", 0.6667, 0.6667, 0.2717], ["H", 0.8333, 0.0, 0.2717], ["H", 0.6667, 0.1667, 0.2717], ["H", 0.8333, 0.5, 0.2717], ["H", 0.0, 0.8333, 0.2717], ["H", 0.0, 0.3333, 0.2717], ["O", 0.1571, 0.5146, 0.847], ["O", 0.3512, 0.5682, 0.9033], ["B", 0.3334, 0.2063, 0.8441], ["Sc", 0.6614, 0.6737, 0.7012], ["O", 0.3591, 0.3463, 0.7256], ["Sc", 0.6442, 0.6915, 0.8178], ["O", 0.163, 0.3307, 0.9607], ["Sc", 0.4839, 0.3999, 0.7656], ["O", 0.0592, 0.8787, 0.7598], ["O", 0.2056, 0.8029, 0.8442], ["O", 0.907, 0.363, 0.8136], ["Sc", 0.1597, 0.6577, 0.6973], ["O", 0.8482, 0.1739, 0.7784], ["O", 0.8602, 0.1618, 0.6691], ["O", 0.4856, 0.1973, 0.7388], ["O", 0.8232, 0.6446, 0.9624], ["O", 0.9811, 0.0153, 0.6711], ["O", 0.9417, 0.1326, 0.7159], ["O", 0.7306, 0.2015, 0.8598], ["Sc", 0.5793, 0.0323, 0.8877], ["O", 0.5999, 0.1345, 0.8037], ["O", 0.5158, 0.5268, 0.962], ["O", 0.1416, 0.6407, 0.9044], ["O", 0.9961, 0.4919, 0.6701], ["O", 0.6088, 0.8562, 0.8984], ["B", 0.2475, 0.0132, 0.683], ["O", 0.2994, 0.2321, 0.7859], ["Sc", 0.3921, 0.9961, 0.8242], ["Sc", 0.0526, 0.604, 0.8256], ["Sc", 0.9533, 0.3188, 0.8627], ["O", 0.8331, 0.7298, 0.7886], ["O", 0.3194, 0.9567, 0.781], ["O", 0.8392, 0.6982, 0.6722], ["B", 0.9301, 0.0987, 0.6857], ["O", 0.2006, 0.0098, 0.7115], ["O", 0.6567, 0.8699, 0.7915], ["O", 0.2212, 0.1307, 0.9114], ["Sc", 0.5215, 0.3284, 0.7019], ["Sc", 0.7162, 0.0521, 0.8236], ["O", 0.9419, 0.1487, 0.8409], ["O", 0.6514, 0.51, 0.728], ["Sc", 0.1799, 0.7605, 0.7623], ["Sc", 0.1634, 0.4984, 0.9293], ["O", 0.4467, 0.6305, 0.8444], ["Sc", 0.2758, 0.0863, 0.7559], ["B", 0.7207, 0.222, 0.949], ["O", 0.748, 0.8123, 0.8584], ["O", 0.4976, 0.4952, 0.6715], ["Sc", 0.4499, 0.4835, 0.8739], ["Sc", 0.8141, 0.642, 0.874], ["Sc", 0.1024, 0.1573, 0.8153], ["Sc", 0.1911, 0.9382, 0.8821], ["Sc", 0.8086, 0.9913, 0.7541], ["Sc", 0.6528, 0.4733, 0.9365], ["Sc", 0.4753, 0.7557, 0.7643], ["Sc", 0.3128, 0.4735, 0.7022], ["Sc", 0.6872, 0.3483, 0.8298], ["O", 0.6395, 0.6526, 0.9011], ["Sc", 0.5042, 0.8641, 0.6999], ["O", 0.4896, 0.6734, 0.7219], ["B", 0.948, 0.8588, 0.7799], ["O", 0.6642, 0.3991, 0.7845], ["O", 0.8149, 0.8348, 0.7269], ["O", 0.4632, 0.2114, 0.8445], ["O", 0.011, 0.6736, 0.7225], ["O", 0.9957, 0.8032, 0.8952], ["O", 0.9602, 0.9913, 0.7879], ["O", 0.6568, 0.8422, 0.9632], ["O", 0.3205, 0.7939, 0.7265], ["O", 0.3556, 0.1922, 0.959], ["O", 0.1423, 0.486, 0.7199], ["B", 0.3478, 0.2207, 0.9274], ["O", 0.9899, 0.0137, 0.9618], ["O", 0.6842, 0.3212, 0.9641], ["O", 0.0132, 0.5109, 0.961], ["O", 0.6586, 0.3299, 0.6704], ["O", 0.4922, 0.9948, 0.6693], ["O", 0.4799, 0.5717, 0.7847], ["O", 0.3675, 0.931, 0.893], ["O", 0.6204, 0.9805, 0.7382], ["O", 0.8142, 0.1848, 0.9633], ["O", 0.6507, 0.8305, 0.6707], ["O", 0.1498, 0.8274, 0.9607], ["Sc", 0.649, 0.1847, 0.7595], ["O", 0.0987, 0.3306, 0.7932], ["Sc", 0.0029, 0.6759, 0.9314], ["Sc", 0.512, 0.6933, 0.9358], ["O", 0.6268, 0.5186, 0.8452], ["O", 0.0322, 0.3049, 0.9047], ["O", 0.3317, 0.6701, 0.6703], ["O", 0.2904, 0.6742, 0.7882], ["O", 0.3028, 0.3189, 0.8447], ["Sc", 0.2904, 0.5116, 0.8124], ["B", 0.6688, 0.7829, 0.8847], ["B", 0.9544, 0.2938, 0.7946], ["O", 0.4581, 0.3378, 0.9127], ["O", 0.6556, 0.1674, 0.923], ["O", 0.874, 0.5244, 0.8492], ["O", 0.8128, 0.3515, 0.7353], ["O", 0.8088, 0.5216, 0.9091], ["O", 0.2122, 0.0662, 0.8423], ["Sc", 0.8305, 0.5379, 0.7562], ["O", 0.006, 0.6092, 0.7823], ["Sc", 0.9465, 0.3381, 0.7063], ["O", 0.5185, 0.9276, 0.8444], ["Sc", 0.9878, 0.839, 0.7097], ["Sc", 0.0608, 0.1632, 0.9301], ["Sc", 0.3107, 0.7133, 0.8724], ["O", 0.18, 0.8727, 0.6689], ["O", 0.3334, 0.1439, 0.6685], ["O", 0.3341, 0.6594, 0.9616], ["O", 0.1687, 0.3376, 0.67]]}, "structure_after_r2scan": {"lattice_angstrom": [[9.228, 5.328, 0.0], [-9.228, 5.328, 0.0], [0.0, 0.0, 43.329]], "sites_fractional": [["Si", 0.9955, 0.4952, 0.6327], ["Si", 0.1686, 0.8388, 0.6301], ["Si", 0.9953, 0.0009, 0.6319], ["Si", 0.1667, 0.3338, 0.6331], ["Si", 0.334, 0.6663, 0.6325], ["Si", 0.3334, 0.1632, 0.6303], ["Si", 0.4988, 0.4972, 0.6333], ["Si", 0.6618, 0.8298, 0.6333], ["Si", 0.5003, 0.9985, 0.6328], ["Si", 0.6665, 0.332, 0.6336], ["Si", 0.8336, 0.6691, 0.6347], ["Si", 0.8354, 0.1642, 0.6309], ["C", 0.1647, 0.6669, 0.6192], ["C", 0.3355, 0.9999, 0.6164], ["C", 0.1655, 0.1654, 0.6184], ["C", 0.3336, 0.4996, 0.6183], ["C", 0.4987, 0.8321, 0.6177], ["C", 0.4989, 0.3316, 0.6183], ["C", 0.6658, 0.6648, 0.619], ["C", 0.8294, 0.9959, 0.6174], ["C", 0.6683, 0.1661, 0.6187], ["C", 0.8322, 0.5013, 0.6191], ["C", 0.999, 0.8352, 0.6186], ["C", 0.0, 0.3323, 0.6175], ["Si", 0.1663, 0.6666, 0.5747], ["Si", 0.3341, 0.9999, 0.5736], ["Si", 0.1662, 0.1665, 0.5745], ["Si", 0.3337, 0.5, 0.5747], ["Si", 0.4999, 0.8329, 0.5745], ["Si", 0.5, 0.3333, 0.5746], ["Si", 0.6663, 0.666, 0.5751], ["Si", 0.8321, 0.9987, 0.5741], ["Si", 0.6671, 0.1666, 0.5748], ["Si", 0.8328, 0.5003, 0.5751], ["Si", 0.9992, 0.8335, 0.5745], ["Si", 1.0, 0.3333, 0.5743], ["C", 0.1667, 0.5, 0.56], ["C", 0.3333, 0.8333, 0.56], ["C", 0.1667, 1.0, 0.56], ["C", 0.3333, 0.3333, 0.56], ["C", 0.5, 0.6667, 0.56], ["C", 0.5, 0.1667, 0.56], ["C", 0.6667, 0.5, 0.56], ["C", 0.8333, 0.8333, 0.56], ["C", 0.6667, 1.0, 0.56], ["C", 0.8333, 0.3333, 0.56], ["C", 0.0, 0.6667, 0.56], ["C", 0.0, 0.1667, 0.56], ["Si", 0.1667, 0.5, 0.5163], ["Si", 0.3333, 0.8333, 0.5163], ["Si", 0.1667, 1.0, 0.5163], ["Si", 0.3333, 0.3333, 0.5163], ["Si", 0.5, 0.6667, 0.5163], ["Si", 0.5, 0.1667, 0.5163], ["Si", 0.6667, 0.5, 0.5163], ["Si", 0.8333, 0.8333, 0.5163], ["Si", 0.6667, 1.0, 0.5163], ["Si", 0.8333, 0.3333, 0.5163], ["Si", 0.0, 0.6667, 0.5163], ["Si", 0.0, 0.1667, 0.5163], ["C", 0.1667, 0.6667, 0.5017], ["C", 0.3333, 0.0, 0.5017], ["C", 0.1667, 0.1667, 0.5017], ["C", 0.3333, 0.5, 0.5017], ["C", 0.5, 0.8333, 0.5017], ["C", 0.5, 0.3333, 0.5017], ["C", 0.6667, 0.6667, 0.5017], ["C", 0.8333, 0.0, 0.5017], ["C", 0.6667, 0.1667, 0.5017], ["C", 0.8333, 0.5, 0.5017], ["C", 0.0, 0.8333, 0.5017], ["C", 0.0, 0.3333, 0.5017], ["Si", 0.1667, 0.6667, 0.4581], ["Si", 0.3333, 0.0, 0.4581], ["Si", 0.1667, 0.1667, 0.4581], ["Si", 0.3333, 0.5, 0.4581], ["Si", 0.5, 0.8333, 0.4581], ["Si", 0.5, 0.3333, 0.4581], ["Si", 0.6667, 0.6667, 0.4581], ["Si", 0.8333, 0.0, 0.4581], ["Si", 0.6667, 0.1667, 0.4581], ["Si", 0.8333, 0.5, 0.4581], ["Si", 0.0, 0.8333, 0.4581], ["Si", 0.0, 0.3333, 0.4581], ["C", 1.0, 0.5, 0.4437], ["C", 0.1667, 0.8333, 0.4437], ["C", 0.0, 0.0, 0.4437], ["C", 0.1667, 0.3333, 0.4437], ["C", 0.3333, 0.6667, 0.4437], ["C", 0.3333, 0.1667, 0.4437], ["C", 0.5, 0.5, 0.4437], ["C", 0.6667, 0.8333, 0.4437], ["C", 0.5, 1.0, 0.4437], ["C", 0.6667, 0.3333, 0.4437], ["C", 0.8333, 0.6667, 0.4437], ["C", 0.8333, 0.1667, 0.4437], ["Si", 1.0, 0.5, 0.4], ["Si", 0.1667, 0.8333, 0.4], ["Si", 0.0, 0.0, 0.4], ["Si", 0.1667, 0.3333, 0.4], ["Si", 0.3333, 0.6667, 0.4], ["Si", 0.3333, 0.1667, 0.4], ["Si", 0.5, 0.5, 0.4], ["Si", 0.6667, 0.8333, 0.4], ["Si", 0.5, 1.0, 0.4], ["Si", 0.6667, 0.3333, 0.4], ["Si", 0.8333, 0.6667, 0.4], ["Si", 0.8333, 0.1667, 0.4], ["C", 0.1667, 0.6667, 0.3855], ["C", 0.3333, 0.0, 0.3855], ["C", 0.1667, 0.1667, 0.3855], ["C", 0.3333, 0.5, 0.3855], ["C", 0.5, 0.8333, 0.3855], ["C", 0.5, 0.3333, 0.3855], ["C", 0.6667, 0.6667, 0.3855], ["C", 0.8333, 0.0, 0.3855], ["C", 0.6667, 0.1667, 0.3855], ["C", 0.8333, 0.5, 0.3855], ["C", 0.0, 0.8333, 0.3855], ["C", 0.0, 0.3333, 0.3855], ["H", 0.1667, 0.6667, 0.3608], ["H", 0.3333, 0.0, 0.3608], ["H", 0.1667, 0.1667, 0.3608], ["H", 0.3333, 0.5, 0.3608], ["H", 0.5, 0.8333, 0.3608], ["H", 0.5, 0.3333, 0.3608], ["H", 0.6667, 0.6667, 0.3608], ["H", 0.8333, 0.0, 0.3608], ["H", 0.6667, 0.1667, 0.3608], ["H", 0.8333, 0.5, 0.3608], ["H", 0.0, 0.8333, 0.3608], ["H", 0.0, 0.3333, 0.3608], ["Si", 0.003, 0.5008, 0.9988], ["Si", 0.1613, 0.8296, 0.9975], ["Si", 0.9978, 0.9994, 0.9988], ["Si", 0.167, 0.3308, 0.999], ["Si", 0.3297, 0.6633, 0.9992], ["Si", 0.3369, 0.1718, 0.9971], ["Si", 0.5028, 0.5062, 0.9998], ["Si", 0.669, 0.8361, 0.9998], ["Si", 0.4978, 0.9975, 0.0079], ["Si", 0.6706, 0.3335, 0.0023], ["Si", 0.8321, 0.6646, 0.9996], ["Si", 0.8335, 0.1682, 0.0009], ["C", 0.1672, 0.6677, 0.0141], ["C", 0.3314, 0.0012, 0.0122], ["C", 0.1692, 0.1658, 0.0133], ["C", 0.3326, 0.4987, 0.0141], ["C", 0.4978, 0.8309, 0.0146], ["C", 0.5026, 0.3358, 0.0133], ["C", 0.6685, 0.6694, 0.0149], ["C", 0.8336, 0.0025, 0.0145], ["C", 0.6654, 0.1649, 0.016], ["C", 0.836, 0.4994, 0.0149], ["C", 0.9984, 0.8331, 0.0138], ["C", 0.0014, 0.3334, 0.0141], ["Si", 0.1661, 0.6663, 0.0575], ["Si", 0.3318, 1.0, 0.058], ["Si", 0.1674, 0.1667, 0.0572], ["Si", 0.3326, 0.4993, 0.0576], ["Si", 0.4993, 0.832, 0.0588], ["Si", 0.5, 0.3344, 0.0576], ["Si", 0.6676, 0.6674, 0.0579], ["Si", 0.834, 0.0003, 0.0579], ["Si", 0.667, 0.1665, 0.0596], ["Si", 0.8344, 0.5006, 0.058], ["Si", 0.9991, 0.8328, 0.0573], ["Si", 0.001, 0.3335, 0.0577], ["C", 0.1667, 0.5, 0.0725], ["C", 0.3333, 0.8333, 0.0725], ["C", 0.1667, 1.0, 0.0725], ["C", 0.3333, 0.3333, 0.0725], ["C", 0.5, 0.6667, 0.0725], ["C", 0.5, 0.1667, 0.0725], ["C", 0.6667, 0.5, 0.0725], ["C", 0.8333, 0.8333, 0.0725], ["C", 0.6667, 1.0, 0.0725], ["C", 0.8333, 0.3333, 0.0725], ["C", 0.0, 0.6667, 0.0725], ["C", 0.0, 0.1667, 0.0725], ["Si", 0.1667, 0.5, 0.1162], ["Si", 0.3333, 0.8333, 0.1162], ["Si", 0.1667, 1.0, 0.1162], ["Si", 0.3333, 0.3333, 0.1162], ["Si", 0.5, 0.6667, 0.1162], ["Si", 0.5, 0.1667, 0.1162], ["Si", 0.6667, 0.5, 0.1162], ["Si", 0.8333, 0.8333, 0.1162], ["Si", 0.6667, 1.0, 0.1162], ["Si", 0.8333, 0.3333, 0.1162], ["Si", 0.0, 0.6667, 0.1162], ["Si", 0.0, 0.1667, 0.1162], ["C", 0.1667, 0.6667, 0.1308], ["C", 0.3333, 0.0, 0.1308], ["C", 0.1667, 0.1667, 0.1308], ["C", 0.3333, 0.5, 0.1308], ["C", 0.5, 0.8333, 0.1308], ["C", 0.5, 0.3333, 0.1308], ["C", 0.6667, 0.6667, 0.1308], ["C", 0.8333, 0.0, 0.1308], ["C", 0.6667, 0.1667, 0.1308], ["C", 0.8333, 0.5, 0.1308], ["C", 0.0, 0.8333, 0.1308], ["C", 0.0, 0.3333, 0.1308], ["Si", 0.1667, 0.6667, 0.1743], ["Si", 0.3333, 0.0, 0.1743], ["Si", 0.1667, 0.1667, 0.1743], ["Si", 0.3333, 0.5, 0.1743], ["Si", 0.5, 0.8333, 0.1743], ["Si", 0.5, 0.3333, 0.1743], ["Si", 0.6667, 0.6667, 0.1743], ["Si", 0.8333, 0.0, 0.1743], ["Si", 0.6667, 0.1667, 0.1743], ["Si", 0.8333, 0.5, 0.1743], ["Si", 0.0, 0.8333, 0.1743], ["Si", 0.0, 0.3333, 0.1743], ["C", 1.0, 0.5, 0.1887], ["C", 0.1667, 0.8333, 0.1887], ["C", 0.0, 0.0, 0.1887], ["C", 0.1667, 0.3333, 0.1887], ["C", 0.3333, 0.6667, 0.1887], ["C", 0.3333, 0.1667, 0.1887], ["C", 0.5, 0.5, 0.1887], ["C", 0.6667, 0.8333, 0.1887], ["C", 0.5, 1.0, 0.1887], ["C", 0.6667, 0.3333, 0.1887], ["C", 0.8333, 0.6667, 0.1887], ["C", 0.8333, 0.1667, 0.1887], ["Si", 1.0, 0.5, 0.2324], ["Si", 0.1667, 0.8333, 0.2324], ["Si", 0.0, 0.0, 0.2324], ["Si", 0.1667, 0.3333, 0.2324], ["Si", 0.3333, 0.6667, 0.2324], ["Si", 0.3333, 0.1667, 0.2324], ["Si", 0.5, 0.5, 0.2324], ["Si", 0.6667, 0.8333, 0.2324], ["Si", 0.5, 1.0, 0.2324], ["Si", 0.6667, 0.3333, 0.2324], ["Si", 0.8333, 0.6667, 0.2324], ["Si", 0.8333, 0.1667, 0.2324], ["C", 0.1667, 0.6667, 0.247], ["C", 0.3333, 0.0, 0.247], ["C", 0.1667, 0.1667, 0.247], ["C", 0.3333, 0.5, 0.247], ["C", 0.5, 0.8333, 0.247], ["C", 0.5, 0.3333, 0.247], ["C", 0.6667, 0.6667, 0.247], ["C", 0.8333, 0.0, 0.247], ["C", 0.6667, 0.1667, 0.247], ["C", 0.8333, 0.5, 0.247], ["C", 0.0, 0.8333, 0.247], ["C", 0.0, 0.3333, 0.247], ["H", 0.1667, 0.6667, 0.2717], ["H", 0.3333, 0.0, 0.2717], ["H", 0.1667, 0.1667, 0.2717], ["H", 0.3333, 0.5, 0.2717], ["H", 0.5, 0.8333, 0.2717], ["H", 0.5, 0.3333, 0.2717], ["H", 0.6667, 0.6667, 0.2717], ["H", 0.8333, 0.0, 0.2717], ["H", 0.6667, 0.1667, 0.2717], ["H", 0.8333, 0.5, 0.2717], ["H", 0.0, 0.8333, 0.2717], ["H", 0.0, 0.3333, 0.2717], ["O", 0.1586, 0.5013, 0.8473], ["O", 0.3508, 0.5562, 0.9037], ["B", 0.3349, 0.1903, 0.8445], ["Sc", 0.6621, 0.665, 0.7012], ["O", 0.3605, 0.3405, 0.7257], ["Sc", 0.6452, 0.6764, 0.8179], ["O", 0.1628, 0.3241, 0.961], ["Sc", 0.4849, 0.386, 0.7656], ["O", 0.0613, 0.8654, 0.7608], ["O", 0.2062, 0.7881, 0.8444], ["O", 0.908, 0.3488, 0.8143], ["Sc", 0.1595, 0.6518, 0.6967], ["O", 0.8488, 0.1605, 0.7792], ["O", 0.8587, 0.1556, 0.6692], ["O", 0.4858, 0.1891, 0.7395], ["O", 0.823, 0.641, 0.9625], ["O", 0.9805, 0.0096, 0.671], ["O", 0.9389, 0.1231, 0.7159], ["O", 0.7327, 0.187, 0.8605], ["Sc", 0.5793, 0.02, 0.8883], ["O", 0.6022, 0.1205, 0.8045], ["O", 0.5139, 0.5207, 0.9623], ["O", 0.1416, 0.6308, 0.9048], ["O", 0.9948, 0.4862, 0.6702], ["O", 0.6127, 0.8452, 0.8987], ["B", 0.246, 0.0083, 0.6834], ["O", 0.301, 0.2179, 0.7862], ["Sc", 0.3938, 0.9811, 0.8241], ["Sc", 0.0519, 0.5887, 0.8258], ["Sc", 0.9549, 0.3062, 0.8631], ["O", 0.8355, 0.7161, 0.7897], ["O", 0.3234, 0.9415, 0.781], ["O", 0.8402, 0.6927, 0.6723], ["B", 0.928, 0.0912, 0.6856], ["O", 0.2, 0.0034, 0.712], ["O", 0.6582, 0.856, 0.7923], ["O", 0.2239, 0.1195, 0.9115], ["Sc", 0.5193, 0.3184, 0.7019], ["Sc", 0.718, 0.0374, 0.8243], ["O", 0.9429, 0.134, 0.8415], ["O", 0.6514, 0.4996, 0.7282], ["Sc", 0.1803, 0.7449, 0.7623], ["Sc", 0.1628, 0.489, 0.9299], ["O", 0.4473, 0.6152, 0.8447], ["Sc", 0.2759, 0.0701, 0.7566], ["B", 0.716, 0.2152, 0.9493], ["O", 0.7481, 0.7967, 0.8589], ["O", 0.4969, 0.4898, 0.6716], ["Sc", 0.4502, 0.4692, 0.8742], ["Sc", 0.8162, 0.6291, 0.8742], ["Sc", 0.1025, 0.1416, 0.8157], ["Sc", 0.1927, 0.9218, 0.8819], ["Sc", 0.8099, 0.9807, 0.7545], ["Sc", 0.6535, 0.4715, 0.9364], ["Sc", 0.4785, 0.744, 0.7647], ["Sc", 0.3135, 0.4672, 0.7022], ["Sc", 0.6877, 0.3341, 0.8303], ["O", 0.6392, 0.6389, 0.9019], ["Sc", 0.504, 0.8573, 0.7], ["O", 0.4907, 0.6657, 0.7218], ["B", 0.949, 0.845, 0.7804], ["O", 0.666, 0.3841, 0.7847], ["O", 0.816, 0.824, 0.7275], ["O", 0.4645, 0.1946, 0.8456], ["O", 0.0095, 0.6635, 0.7225], ["O", 0.9964, 0.7922, 0.8954], ["O", 0.9597, 0.9774, 0.7882], ["O", 0.6544, 0.837, 0.9633], ["O", 0.3195, 0.7864, 0.7261], ["O", 0.3532, 0.1851, 0.9594], ["O", 0.1433, 0.4818, 0.72], ["B", 0.3494, 0.2109, 0.9277], ["O", 0.989, 0.0084, 0.9619], ["O", 0.6811, 0.3165, 0.964], ["O", 0.0131, 0.5054, 0.9613], ["O", 0.659, 0.3271, 0.6705], ["O", 0.4915, 0.9902, 0.6699], ["O", 0.4817, 0.5585, 0.7852], ["O", 0.3674, 0.9139, 0.8937], ["O", 0.6194, 0.9678, 0.7394], ["O", 0.8125, 0.1823, 0.9636], ["O", 0.6512, 0.8248, 0.671], ["O", 0.1506, 0.8233, 0.9608], ["Sc", 0.6492, 0.173, 0.76], ["O", 0.0993, 0.3156, 0.7941], ["Sc", 0.0039, 0.6683, 0.9321], ["Sc", 0.5112, 0.6859, 0.9362], ["O", 0.6275, 0.503, 0.8458], ["O", 0.0342, 0.2952, 0.9051], ["O", 0.3331, 0.6659, 0.6705], ["O", 0.2929, 0.6613, 0.7884], ["O", 0.3046, 0.3027, 0.8455], ["Sc", 0.2912, 0.4978, 0.8123], ["B", 0.6698, 0.7692, 0.8852], ["B", 0.9552, 0.2799, 0.7952], ["O", 0.4597, 0.3284, 0.9132], ["O", 0.6467, 0.1539, 0.9241], ["O", 0.8751, 0.508, 0.8502], ["O", 0.8144, 0.3381, 0.7356], ["O", 0.8104, 0.5119, 0.9099], ["O", 0.2138, 0.0506, 0.8421], ["Sc", 0.8311, 0.5235, 0.7557], ["O", 0.0058, 0.5935, 0.7822], ["Sc", 0.9491, 0.3314, 0.7058], ["O", 0.519, 0.9132, 0.8453], ["Sc", 0.9881, 0.8296, 0.7094], ["Sc", 0.0661, 0.1556, 0.9303], ["Sc", 0.3114, 0.6987, 0.8725], ["O", 0.1782, 0.8684, 0.6692], ["O", 0.3312, 0.1397, 0.669], ["O", 0.3339, 0.6546, 0.9616], ["O", 0.1657, 0.333, 0.6703]]}, "definitions": "The barrier for holes is the channel's valence edge less the insulator's, and that for electrons is the insulator's conduction edge less the channel's. By our own rule, the glass's valence edge passes over one filled level for every 20 anions, which in oxides usually puts it 0.2 to 0.7 eV under the highest, and with nitrogen can put it further. Its conduction edge passes over up to as many empty levels that are spread over fewer than ten atoms.", "run_times": ["r²SCAN and HSE06 on the channel's crystal (8 atoms): 8 s on 16 vCPUs (Intel Xeon).", "melt, quench and vibrations of the glass with PET-MAD, 6 runs (110 atoms): 2,205 to 3,128 s each on 4 vCPUs (AMD EPYC).", "r²SCAN relaxation of the glass in the DFT code, 6 runs (110 atoms): 104 to 653 s each on 16 vCPUs (AMD EPYC, Intel Xeon).", "levels of the glass in the DFT code, once with HSE06 and twice with dielectric-dependent PBE0, 6 runs (110 atoms): 317 to 787 s each on 16 vCPUs (AMD EPYC, Intel Xeon).", "melt and quench of the insulator on the channel with PET-MAD, 10 runs (280 atoms): 692 to 1,556 s each on 16 vCPUs (AMD EPYC, Intel Xeon).", "r²SCAN relaxation of the stack in the DFT code, 10 runs (376 atoms): 175 to 470 s each on 16 vCPUs (Intel Xeon)."]}